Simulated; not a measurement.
{"material": "Pnma CaZrO₃(001) on Im-3m Ta(110)", "what": "A dielectric film's permittivity, and the inverse capacitance of its ideal interface, calculated in r²SCAN+rVV10", "check_against_measurements": "The interface capacitance from this method failed its check against measurements, so it is only an ideal, abrupt interface's and shouldn't be taken for a real device's. On six measured capacitors it did worse than guessing, being about 60 m²/F too low for two of amorphous Al₂O₃, for which sapphire stood in, and from 7 too low to 9 too high for the others. The permittivities were far better than guessing, but also missed the bars that were set beforehand: the static one through a few crystals with soft modes, and the electronic one narrowly.", "cell": {"method": "Both lattices are from r²SCAN+rVV10 in VASP, and the electrode is strained to fit the film. This is the pair's smallest fit, whose faces needn't be those that would grow. The learned potential PET-MAD, with D3's dispersion, relaxed 32 placings and chose the endings and how the two lie. r²SCAN+rVV10 in our DFT code then relaxed the stack to 0.01 eV/Å, within any symmetry that it nearly had, and with the electrode's last 3 Å held where that potential left it. The DFT runs have no spin. It wasn't searched for unstable modes, and nothing tests whether the two would react.", "film": {"bulk_lattice_lengths_A": [5.766, 7.999, 5.572], "atoms": 90, "thickness_between_outer_atoms_A": 24.1, "plane_at_the_interface_before_relaxing": "3 O"}, "electrode": {"bulk_lattice_lengths_A": [3.294, 3.294, 3.294], "atoms": 30, "thickness_between_outer_atoms_A": 9.5, "plane_at_the_interface_before_relaxing": "6 Ta", "strain_in_the_plane": "+1.1% and −0.9%"}, "shortest_distance_across": "1.96 Å, from the electrode's Ta to the film's O"}, "definitions": "The permittivity is along the film's normal. For a film of thickness t, 1/C per area is t/(ε ε₀) plus this one interface's inverse capacitance, and a capacitor's other interface adds its own. t counts from where the film would begin if all its atoms had the density of its middle, and each Å by which that plane is moved into the film adds 11.29/ε m²/F. A negative value only means that the film acts thinner than t. The added oxide thickness is the same quantity in Å of SiO₂. The electrode's imperfect screening is included. A small part of that, the Fermi level's rise within its bands, was worked out from its levels outside the program. Here t counts from 1.26 Å above the electrode's highest atom. Our DFT code's own output counts t from the input's dielectric_boundary, midway between the two sides, and lacks that small part, so it prints another value.", "with_relaxed_ions": {"method": "r²SCAN+rVV10, on 5×3 k-points with 0.15 eV of Gaussian smearing. A charged sheet over the film draws in 3×10¹² electrons per cm², and the values come from a straight line through the potential's change in the film. The ions relax in its field, at 0 K, with the film free along its normal and in shear but clamped in its plane. Constant forces cancel those that the first relaxation left.", "program": "Our DFT code (PAW, 500 eV)", "known_error": "The permittivity was a median of 4% from measurements at room temperature, on 39 crystals, but four of the five measured above 30 came out 18 to 110% too high. The inverse capacitance failed its check, and in trials on about 40 stacks a thicker film, a tighter relaxation or an electrode's finer k-mesh moved it by up to 0.8 m²/F, but for one that then fell into another structure.", "warnings": ["Some of these results are doubtful; see the notes after them."], "errors_from_the_lines_bend_and_any_leak_alone": {"permittivity": 1.0, "inverse_capacitance_m2_per_F": 0.2}, "static_permittivity": 28.6, "inverse_interface_capacitance_m2_per_F": -0.6, "added_oxide_thickness_A": -0.2, "notes_on_the_results": {"warnings": ["The gate stack's results may be inaccurate because the permittivity varies by 3.5% near the middle of the film. Use a thicker film of one material."]}}, "with_frozen_ions": {"method": "r²SCAN+rVV10, on 5×3 k-points with 0.15 eV of Gaussian smearing. A charged sheet over the film draws in 3×10¹² electrons per cm², and the values come from a straight line through the potential's change in the film. The ions are frozen.", "program": "Our DFT code (PAW, 500 eV)", "known_error": "The permittivity was 5% too high on average, against 36 measured crystals. This inverse capacitance wasn't compared with measurements. A k-mesh twice as fine moved it by up to 0.3 m²/F on ten electrodes. VASP repeated it within 0.5 on five of the six stacks that had a value in both codes.", "errors_from_the_lines_bend_and_any_leak_alone": {"permittivity": 0.005, "inverse_capacitance_m2_per_F": 0.04}, "electronic_permittivity": 4.29, "inverse_interface_capacitance_m2_per_F": -2.0, "added_oxide_thickness_A": -0.7}, "bulk_crystal": {"method": "The dielectric response of the film's bulk crystal in r²SCAN+rVV10, along the film's normal, at 0 K and in a fixed cell", "program": "our DFT code", "known_error": "Against measurements, the electronic value was 5% too high on average (41 crystals). The static one was a median of 5% off (43), but up to 60% too high where a mode is soft, and over three times too high in rutile.", "warnings": ["Some of these results are doubtful; see the notes after them."], "pressure_at_this_lattice_GPa": -0.7, "static_permittivity": 29.0, "electronic_permittivity": 4.29, "notes_on_the_results": {"warnings": ["The static dielectric tensor may be off by 0.2% because a polar mode is soft. Rerun with .accuracy('high') and without any SCF tolerance, then compare the two tensors."]}}, "structure": {"about": "As relaxed above. The first 90 atoms are the film's.", "cell_in_the_plane_A": [[5.766, 0.0], [0.0, 7.999]], "symbols": "O O O Ca Zr Zr Ca O O O O O O Ca Zr Zr Ca O O O O O O Ca Zr Zr Ca O O O O O O Ca Zr Zr Ca O O O O O O Ca Zr Zr Ca O O O O O O Ca Zr Zr Ca O O O O O O Ca Zr Zr Ca O O O O O O Ca Zr Zr Ca O O O O O O Ca Zr Zr Ca O O O Ta Ta Ta Ta Ta Ta Ta Ta Ta Ta Ta Ta Ta Ta Ta Ta Ta Ta Ta Ta Ta Ta Ta Ta Ta Ta Ta Ta Ta Ta", "positions_A": "1.84 3.93 41.16; 1.84 0.05 41.16; 5.35 5.99 40.97; 2.93 1.99 40.44; 0.09 7.92 40.34; 0.09 4.06 40.34; 2.99 5.99 40.64; 5.32 1.99 40.37; 3.92 4.35 39.23; 3.92 7.63 39.23; 0.85 4.35 38.54; 0.85 7.63 38.54; 2.41 1.99 38.22; 5.26 5.99 37.62; 2.74 -0.01 37.60; 2.74 3.98 37.60; 0.14 1.99 37.45; 2.92 5.99 37.00; 4.40 3.50 36.45; 4.40 0.48 36.44; 1.54 3.51 35.89; 1.54 0.47 35.89; 0.05 5.99 35.39; 3.00 1.99 34.87; -0.17 0.00 34.78; -0.17 3.98 34.78; 2.41 5.99 34.72; 5.35 1.99 34.17; 3.86 4.46 33.69; 3.86 7.52 33.69; 0.98 4.45 33.10; 0.98 7.53 33.10; 2.46 1.99 32.61; 5.29 5.99 32.09; 2.71 -0.01 32.01; 2.71 3.99 32.01; 0.13 1.99 31.92; 2.95 5.99 31.40; 4.44 3.53 30.91; 4.44 0.45 30.91; 1.56 3.53 30.32; 1.56 0.45 30.32; 0.07 5.99 29.83; 3.01 1.99 29.31; -0.17 -0.01 29.22; -0.17 3.99 29.23; 2.41 5.99 29.15; 5.35 1.99 28.63; 3.86 4.45 28.14; 3.86 7.53 28.13; 0.98 4.45 27.54; 0.98 7.53 27.54; 2.47 1.99 27.05; 5.29 5.99 26.52; 2.71 -0.01 26.44; 2.71 3.99 26.45; 0.13 1.99 26.38; 2.95 5.99 25.83; 4.44 3.53 25.37; 4.44 0.45 25.35; 1.55 3.52 24.77; 1.56 0.46 24.76; 0.06 5.99 24.25; 3.01 2.00 23.75; -0.17 0.00 23.67; -0.17 3.98 23.68; 2.41 5.98 23.57; 5.35 1.99 23.06; 3.85 4.42 22.59; 3.86 7.55 22.57; 0.98 4.43 22.00; 0.97 7.54 21.97; 2.44 1.98 21.50; 5.28 5.96 21.03; 2.70 0.01 20.90; 2.71 3.96 20.88; 0.11 2.02 20.79; 2.96 5.99 20.38; 4.43 3.52 19.80; 4.41 0.47 19.75; 1.49 3.53 19.21; 1.57 0.40 19.14; 0.06 6.00 18.80; 2.96 2.04 18.12; -0.19 7.94 18.12; 5.57 4.08 18.06; 2.45 6.05 18.19; 5.28 1.99 17.50; 3.64 4.34 17.36; 3.77 7.54 17.06; 2.63 1.96 6.00; 1.67 3.29 8.21; 2.63 1.96 10.53; 1.67 3.31 12.82; 2.60 1.99 14.87; 3.59 4.62 6.00; 2.63 5.96 8.21; 3.60 4.64 10.55; 2.61 5.98 12.92; 3.62 4.53 15.41; 4.55 7.29 6.00; 3.59 0.62 8.21; 4.55 7.28 10.56; 3.61 0.60 12.83; 4.51 7.22 15.23; 5.52 1.96 6.00; 4.55 3.29 8.21; 5.51 1.94 10.54; 4.56 3.26 12.90; 5.55 1.98 15.46; 0.71 4.62 6.00; 5.51 5.96 8.21; 0.70 4.62 10.56; 5.49 5.95 12.85; 0.71 4.67 15.07; 1.67 7.29 6.00; 0.71 0.62 8.21; 1.66 7.28 10.54; 0.71 0.61 12.90; 1.54 7.34 15.19"}, "run_times": ["structure search with the learned potential PET-MAD and D3 (120 atoms): 196 s on 16 vCPUs (AMD EPYC).", "r²SCAN+rVV10 relaxation of the stack in our DFT code (120 atoms): 1,041 s on 16 vCPUs (AMD EPYC).", "r²SCAN+rVV10 gating of the stack with frozen ions in our DFT code (120 atoms): 820 s on 16 vCPUs (AMD EPYC).", "r²SCAN+rVV10 gating of the stack with relaxed ions in our DFT code (120 atoms): 2,143 s on 32 vCPUs (AMD EPYC).", "r²SCAN+rVV10 dielectric response of the bulk crystal in our DFT code (20 atoms): 109 s on 16 vCPUs (AMD EPYC)."]}